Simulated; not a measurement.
{"material": "amorphous TiO₂", "defect": "Si in place of O", "method": "These results are calculated by density functional theory, in the hybrid HSE06 unless a key names another functional. The film is modelled by 6 periodic cells, with no surface, which were chosen from 8 for a low energy and a wide gap. First the learned potential PET-MAD-S 1.6 quenched them from the melt at about 50 K/ps, with springs to keep hot anions from pairing. r²SCAN then aged each by keeping whichever of over 100 local disturbances lowered it, and r²SCAN+rVV10 relaxed it to zero stress. Plain r²SCAN then relaxed its atoms once more. Each site is a random O atom of a cell. The film only relaxes about the defect, and isn't melted or annealed with it, so an impurity that was there during growth may be bonded otherwise. Our plane-wave PAW DFT code relaxed each charge at fixed volume and spin, first in r²SCAN (500 eV) from distorted starts and from the neighbouring charges' structures, and then in HSE06 (450 eV) from the best of those, at Γ. Spin–orbit coupling and zero-point motion are left out. Charged cells have Kumagai and Oba's correction, and vertical levels that of Gake et al., both in our own code, with the film's dielectric constants from perturbation theory in r²SCAN, at Γ in one to three of its cells. A carrier that is trapped away from the defect gets a point charge of its own, even in a neutral cell. Where such a neutral has one pair and no spin, the defect's point charge is shifted by the dipole of the ions' moves. With a distant carrier the correction is rough, and can be off by more than the error stated below.", "known_error": "In our tests, mostly on vacancies, H and main-group guests in oxides and nitrides, a site's thermodynamic level in HSE06 moved by 0.05 eV in VASP at the same structures (root mean square), by 0.2 in a cell four times as large, and by 0.2 with 60% more starts, which moved a mean of six sites by 0.1. Most hardly moved, and a few by 1 eV or more. Those starts moved HSE06's vertical levels by 0.4 eV, and formation energies in both HSE06 and r²SCAN by 0.2, apart from two sites in Si₃N₄. Where we compared them, HSE06's gaps of such cells lay from about 1.5 eV under measured ones (SiO₂ and AlN) to about 1 over (Nb₂O₅), so whether a level near an edge is in a real film's gap isn't settled.", "check_against_measurements": "In HSE06, eleven vertical levels in amorphous oxides were 0.9 eV from measured absorption, photoemission and detrapping energies (root mean square), which misses our bar of 0.6, though an absorption also has the attraction that these leave out. The error in a change was 1.2 eV, against 2.1 for predicting none. HSE06's thermodynamic levels in two silicate glasses failed against redox potentials in melts: under 80% of pairs were in order, and changes were worse than predicting none. A melt compensates each charge and these cells don't, and the errors follow the defect's charge, by about 1 eV for each unit.", "definitions": "A level is the Fermi level at which two relaxed charges are equal in energy, whatever barrier lies between them. A vertical level keeps the atoms of its first charge, and has no attraction between electron and hole. Each method's edges are its own highest filled and lowest empty levels of the same cell with nothing added. They can be tail states, and they and the film's own traps can lie on the miscoordinated atoms that a fast quench leaves. U is the level at which a charge gains an electron less that at which it loses one. It is given only at sites where every carrier is on or beside the defect, so its mean needn't be the difference of the mean levels. A carrier counts as spread if under about half of it lies in a sphere of 15 atoms' volume. So small a cell can't hold a shallow, hydrogen-like state. A state with no unpaired electron is spin-restricted. Each method has its own state of each charge, which is the lowest that it found before any correction, except that one with a spread carrier has to be 0.7 eV lower to count, and one with a carrier trapped elsewhere 0.5 eV. Charges that weren't tried can be lower, as the film itself can trap further carriers. A bond is any contact within 0.45 Å of the covalent radii's sum that no third atom bridges at over 80°. But two cations, or two anions, that have two N or O neighbours in common count as bonded only if they share a filled orbital near the gap. Formation energies have the Fermi level at the method's own valence edge, and exchange atoms with Si and O₂ molecules. They leave out what the glass itself gained, where undoing the defect shows a gain. An atom's spin or share is that in its Voronoi cell. Where a state lists contacts between the film's cations, two that have an N or O neighbour in common appear only if they share a filled orbital near the gap. A real bond can be missing from that list.", "charges_tried": ["+2", "+1", "0", "−1", "−2"], "site": "6 of 6", "place_angstrom": [4.0, 6.35, 1.9], "bonds_of_the_O_that_was_there_in_r2scan": "Ti at 1.86, Ti at 1.95, Ti at 1.99 Å", "the_host_cells_atoms_by_number_of_bonds_in_r2scan": {"O": {"2": 15, "3": 45, "4": 12}, "Ti": {"5": 8, "6": 23, "7": 5}}, "structure_before_relaxing_made_from_the_r2scan_host": {"lattice_angstrom": [[10.582, -0.169, -0.152], [-0.168, 10.951, 0.12], [-0.153, 0.122, 10.548]], "positions_angstrom": {"O1": [-0.01, 3.15, 8.22], "O2": [9.37, 5.27, 8.88], "O3": [4.66, -0.02, 1.69], "O4": [3.52, 3.83, 6.7], "O5": [1.16, 2.45, 2.52], "O6": [7.96, 3.39, 7.78], "O7": [9.93, 7.89, 6.51], "O8": [0.43, 7.26, 8.75], "O9": [1.83, 9.92, 9.15], "O10": [1.32, 9.81, 6.56], "O11": [4.61, 10.17, 10.16], "O12": [5.74, 5.97, 4.16], "O13": [5.62, 3.78, 8.56], "O14": [8.03, 3.57, 0.27], "O15": [0.67, 0.61, 4.63], "O16": [9.16, 1.46, 3.09], "O17": [7.42, 1.65, 5.21], "O18": [1.47, 5.74, 0.22], "O19": [4.72, 2.76, 0.78], "O20": [10.18, -0.33, 0.87], "O21": [1.76, 2.77, 5.14], "O22": [5.36, 8.09, 8.54], "O23": [0.26, 4.29, 3.61], "O24": [9.64, 9.71, 8.53], "O25": [5.68, 10.99, 4.35], "O26": [4.63, 3.5, 3.89], "O27": [6.1, 4.71, 1.46], "O28": [6.47, 1.17, 0.17], "O29": [2.71, 4.11, 1.88], "O30": [10.23, 8.82, 3.35], "O31": [8.55, 1.42, 9.38], "O32": [7.33, 10.29, 2.22], "O33": [3.77, 10.02, 7.43], "O34": [6.11, 7.77, 0.71], "O35": [7.59, 6.44, 2.45], "O36": [2.42, 8.8, 2.45], "O37": [0.41, 1.0, 9.59], "O38": [1.6, 11.02, 2.26], "O39": [7.51, 7.66, 5.13], "O40": [1.88, 4.78, 8.23], "O41": [8.64, 7.13, 0.03], "O42": [3.81, 5.35, 9.89], "O43": [2.73, 7.62, 7.74], "O44": [9.64, 6.5, 4.27], "O45": [8.19, 5.31, 6.35], "O46": [0.36, 5.3, 6.32], "O47": [4.0, 1.53, 8.75], "O48": [7.36, 9.68, 10.12], "O49": [9.75, 5.23, 1.09], "O50": [1.84, 1.57, 7.21], "O51": [6.51, 9.68, 6.74], "O52": [2.88, 5.04, 4.55], "O53": [3.11, 10.13, 4.9], "O54": [6.7, 5.86, 9.69], "O55": [5.56, 5.92, 6.8], "O56": [6.58, 1.99, 2.82], "O57": [8.51, 10.13, 4.84], "O58": [3.34, 1.38, 3.77], "O59": [4.65, 8.32, 5.73], "O60": [1.79, 7.45, 5.09], "O61": [7.66, 7.31, 7.89], "O62": [5.93, 3.48, 5.94], "O63": [0.57, 8.12, 0.8], "O64": [5.29, 8.68, 2.81], "O65": [2.96, 7.82, 10.3], "O66": [0.15, 3.09, 0.41], "O67": [2.66, 1.29, 0.13], "O68": [7.97, 4.11, 4.16], "O69": [9.87, 2.75, 5.64], "O70": [4.68, 1.25, 6.09], "O71": [1.31, 6.26, 2.64], "Ti72": [6.78, 5.05, 8.0], "Ti73": [7.83, 5.43, 0.76], "Ti74": [2.17, 0.76, 5.47], "Ti75": [6.95, 7.91, 9.56], "Ti76": [10.16, 6.58, 10.28], "Ti77": [2.37, 7.3, 1.41], "Ti78": [5.65, 1.98, 4.56], "Ti79": [6.58, 2.72, 1.18], "Ti80": [0.74, 4.36, 1.75], "Ti81": [4.63, 4.91, 5.28], "Ti82": [11.09, 9.3, 1.92], "Ti83": [7.84, 5.87, 4.22], "Ti84": [0.95, 1.36, 0.87], "Ti85": [4.27, 4.63, 0.94], "Ti86": [-0.04, 2.32, 4.13], "Ti87": [3.79, 9.01, 8.99], "Ti88": [0.86, 6.01, 4.39], "Ti89": [5.02, 10.27, 5.98], "Ti90": [7.78, 0.33, 3.63], "Ti91": [4.69, 2.73, 7.41], "Ti92": [8.13, 3.26, 5.85], "Ti93": [9.2, 3.14, 9.23], "Ti94": [3.24, 10.59, 3.04], "Ti95": [9.7, 6.07, 7.18], "Ti96": [6.29, 7.83, 6.63], "Ti97": [2.78, 3.29, 3.62], "Ti98": [9.21, 8.47, 4.88], "Ti99": [4.68, 1.02, -0.04], "Ti100": [2.35, 6.23, 9.11], "Ti101": [1.21, 3.59, 6.98], "Ti102": [0.48, 9.05, 8.02], "Ti103": [9.09, -0.21, 9.76], "Ti104": [2.06, 0.79, 8.9], "Ti105": [2.75, 8.54, 6.1], "Ti106": [5.65, 6.99, 2.47], "Ti107": [5.99, 9.63, 1.24], "Si108": [4.0, 6.35, 1.9]}}, "gap_in_hse06_ev": 4.19, "gap_in_r2scan_ev": 2.93, "levels": [{"charges": "+2/+1", "above_valence_edge_in_hse06_ev": 3.43, "below_conduction_edge_in_hse06_ev": 0.75, "notes_on_hse06": ["Here a carrier lies mainly on the film's atoms beyond the defect's first neighbours at charge +2 and +1, in a trap that the film has anyway or that the defect made."]}, {"charges": "+1/0", "above_valence_edge_in_hse06_ev": 3.47, "below_conduction_edge_in_hse06_ev": 0.71, "notes_on_hse06": ["Here a carrier lies mainly on the film's atoms beyond the defect's first neighbours at charge +1 and 0, in a trap that the film has anyway or that the defect made."]}, {"charges": "0/−1", "above_valence_edge_in_hse06_ev": 3.57, "below_conduction_edge_in_hse06_ev": 0.61, "notes_on_hse06": ["Here a carrier lies mainly on the film's atoms beyond the defect's first neighbours at charge 0 and −1, in a trap that the film has anyway or that the defect made."]}, {"charges": "−1/−2", "above_valence_edge_in_hse06_ev": 3.81, "below_conduction_edge_in_hse06_ev": 0.37, "notes_on_hse06": ["Here a carrier lies mainly on the film's atoms beyond the defect's first neighbours at charge −1 and −2, in a trap that the film has anyway or that the defect made."]}], "states_in_hse06": [{"charge": "+2", "unpaired_electrons": 2, "carriers": "some trapped elsewhere in the film", "lowest_of_the_charges_tried_at_fermi_levels": "below 3.43 eV", "formation_energy_in_r2scan_ev": -0.96, "correction_included_in_hse06_ev": 0.42, "bonds_of_the_added_Si": "O at 1.65, O at 1.68, O at 1.71, Ti at 2.69 Å", "new_bonds_between_anions": ["O29–Si108 at 1.68 Å", "O52–Si108 at 1.65 Å", "O71–Si108 at 1.71 Å"], "atoms_with_most_spin": [{"atom": "Ti106", "spin": 0.85, "from_the_added_atom_angstrom": 2.7, "bonds": "O at 2.00, O at 2.04, O at 2.05, O at 2.09, O at 2.11, Si at 2.69 Å"}, {"atom": "Ti101", "spin": 0.85, "from_the_added_atom_angstrom": 4.8, "bonds": "O at 1.95, O at 2.04, O at 2.04, O at 2.11, O at 2.18, O at 2.24, O at 2.25 Å"}], "other_minima": [{"uncorrected_energy_over_this_in_hse06_ev": 0.24, "unpaired_electrons": 2}, {"uncorrected_energy_over_this_in_hse06_ev": 1.18, "unpaired_electrons": 0}], "unpaired_electrons_tried_in_either_method": [0, 2], "starts": {"HSE06": 3, "r²SCAN": 12}, "largest_force_ev_per_angstrom": 0.046, "relaxed_positions_of_atoms_that_moved_over_0.15_angstrom": {"O3": [4.54, 0.18, 1.7], "O7": [10.05, 7.73, 6.49], "O8": [0.29, 7.39, 8.87], "O11": [4.45, 10.2, 10.16], "O14": [7.85, 3.64, 0.56], "O17": [7.56, 1.67, 5.28], "O19": [5.2, 2.75, 0.55], "O21": [1.91, 2.75, 4.98], "O24": [9.74, 9.94, 8.23], "O25": [5.8, 10.97, 4.47], "O26": [4.69, 3.34, 4.02], "O27": [5.77, 5.27, 1.33], "O28": [6.52, 0.66, 0.33], "O29": [2.86, 4.21, 2.07], "O30": [10.12, 8.93, 3.39], "O31": [8.54, 1.52, 9.51], "O32": [7.29, 10.12, 2.45], "O34": [6.09, 8.04, 0.75], "O36": [2.19, 8.74, 2.47], "O38": [1.63, 10.93, 2.12], "O40": [1.3, 5.21, 8.06], "O41": [8.49, 7.04, 0.09], "O42": [3.6, 5.27, 9.61], "O44": [9.55, 6.6, 4.14], "O45": [8.5, 5.36, 6.48], "O46": [0.41, 5.23, 5.97], "O48": [7.61, 9.66, 9.82], "O52": [3.14, 5.2, 4.44], "O54": [6.59, 5.75, 9.73], "O55": [5.77, 5.85, 6.77], "O57": [8.56, 10.11, 5.04], "O58": [3.32, 1.13, 3.7], "O61": [7.56, 7.21, 8.01], "O63": [0.39, 8.13, 0.84], "O64": [4.77, 8.86, 2.66], "O68": [7.92, 4.18, 4.33], "O69": [9.99, 2.7, 5.56], "O71": [1.57, 6.18, 2.66], "Ti72": [7.09, 5.19, 7.94], "Ti73": [7.72, 5.47, 0.95], "Ti74": [2.17, 0.61, 5.4], "Ti75": [6.9, 8.04, 9.64], "Ti76": [10.0, 6.52, 10.31], "Ti77": [2.1, 7.45, 1.2], "Ti78": [5.81, 1.94, 4.68], "Ti79": [6.88, 2.22, 1.19], "Ti81": [4.8, 4.83, 5.33], "Ti82": [10.93, 9.39, 1.95], "Ti83": [7.71, 5.93, 4.29], "Ti85": [5.25, 4.49, -0.32], "Ti88": [0.59, 6.04, 4.37], "Ti90": [7.86, 0.23, 3.76], "Ti92": [8.3, 3.26, 5.92], "Ti93": [9.38, 3.18, 9.16], "Ti94": [3.3, 10.23, 2.95], "Ti95": [10.12, 5.95, 7.28], "Ti97": [2.94, 2.87, 3.51], "Ti100": [2.22, 6.31, 9.07], "Ti101": [1.29, 3.55, 6.75], "Ti103": [9.2, -0.09, 9.6], "Ti106": [5.5, 6.96, 2.38], "Ti107": [5.85, 9.8, 1.39], "Si108": [3.19, 5.66, 2.85]}}, {"charge": "+1", "unpaired_electrons": 3, "carriers": "some trapped elsewhere in the film", "lowest_of_the_charges_tried_at_fermi_levels": "above 3.43 eV and below 3.47 eV", "correction_included_in_hse06_ev": 0.19, "bonds_of_the_added_Si": "O at 1.66, O at 1.68, O at 1.71, Ti at 2.71 Å", "new_bonds_between_anions": ["O29–Si108 at 1.68 Å", "O52–Si108 at 1.66 Å", "O71–Si108 at 1.71 Å"], "atoms_with_most_spin": [{"atom": "Ti106", "spin": 0.86, "from_the_added_atom_angstrom": 2.7, "bonds": "O at 2.01, O at 2.04, O at 2.04, O at 2.08, O at 2.11, Si at 2.71 Å"}, {"atom": "Ti101", "spin": 0.85, "from_the_added_atom_angstrom": 4.8, "bonds": "O at 1.95, O at 2.03, O at 2.04, O at 2.11, O at 2.19, O at 2.24, O at 2.27 Å"}, {"atom": "Ti77", "spin": 0.8, "from_the_added_atom_angstrom": 2.6, "bonds": "O at 1.83, O at 1.92, O at 2.00, O at 2.04, O at 2.15 Å"}], "other_minima": [{"uncorrected_energy_over_this_in_hse06_ev": 0.0, "unpaired_electrons": 1}, {"uncorrected_energy_over_this_in_hse06_ev": 0.1, "unpaired_electrons": 3}], "unpaired_electrons_tried_in_either_method": [1, 3], "starts": {"HSE06": 4, "r²SCAN": 16}, "largest_force_ev_per_angstrom": 0.021, "relaxed_positions_of_atoms_that_moved_over_0.15_angstrom": {"O3": [4.53, 0.16, 1.69], "O7": [10.05, 7.73, 6.52], "O8": [0.29, 7.39, 8.9], "O11": [4.45, 10.2, 10.15], "O14": [7.85, 3.64, 0.56], "O17": [7.55, 1.68, 5.28], "O19": [5.22, 2.75, 0.55], "O21": [1.9, 2.75, 5.0], "O24": [9.75, 9.94, 8.26], "O25": [5.79, 10.98, 4.48], "O26": [4.69, 3.34, 4.02], "O27": [5.77, 5.27, 1.33], "O28": [6.52, 0.65, 0.34], "O29": [2.84, 4.21, 2.08], "O30": [10.08, 8.94, 3.42], "O31": [8.55, 1.53, 9.54], "O32": [7.27, 10.12, 2.46], "O34": [6.09, 8.04, 0.75], "O36": [2.14, 8.78, 2.64], "O38": [1.65, 10.96, 2.08], "O40": [1.29, 5.24, 8.05], "O41": [8.48, 7.04, 0.09], "O42": [3.6, 5.23, 9.61], "O44": [9.53, 6.6, 4.15], "O45": [8.48, 5.35, 6.49], "O46": [0.38, 5.21, 5.98], "O48": [7.62, 9.66, 9.83], "O52": [3.13, 5.18, 4.44], "O54": [6.59, 5.75, 9.73], "O55": [5.77, 5.85, 6.78], "O57": [8.54, 10.12, 5.07], "O58": [3.31, 1.14, 3.72], "O61": [7.56, 7.22, 8.01], "O63": [0.34, 8.16, 0.89], "O64": [4.75, 8.84, 2.65], "O68": [7.91, 4.19, 4.33], "O71": [1.54, 6.18, 2.69], "Ti72": [7.1, 5.19, 7.94], "Ti73": [7.74, 5.48, 0.94], "Ti74": [2.17, 0.62, 5.41], "Ti75": [6.92, 8.05, 9.65], "Ti77": [2.18, 7.46, 1.25], "Ti78": [5.8, 1.94, 4.68], "Ti79": [6.9, 2.21, 1.19], "Ti81": [4.79, 4.83, 5.33], "Ti82": [10.96, 9.37, 1.99], "Ti83": [7.7, 5.93, 4.29], "Ti85": [5.26, 4.48, -0.31], "Ti88": [0.57, 6.03, 4.39], "Ti90": [7.85, 0.22, 3.78], "Ti92": [8.29, 3.26, 5.92], "Ti93": [9.38, 3.2, 9.18], "Ti94": [3.27, 10.23, 2.97], "Ti95": [10.12, 5.94, 7.33], "Ti97": [2.93, 2.88, 3.52], "Ti101": [1.28, 3.56, 6.76], "Ti103": [9.22, -0.08, 9.63], "Ti106": [5.49, 6.96, 2.38], "Ti107": [5.84, 9.79, 1.4], "Si108": [3.17, 5.66, 2.85]}}, {"charge": "0", "unpaired_electrons": 2, "carriers": "some trapped elsewhere in the film", "lowest_of_the_charges_tried_at_fermi_levels": "above 3.47 eV and below 3.57 eV", "correction_included_in_hse06_ev": 0.03, "bonds_of_the_added_Si": "O at 1.65, O at 1.69, O at 1.72, Ti at 2.74 Å", "new_bonds_between_anions": ["O29–Si108 at 1.69 Å", "O52–Si108 at 1.65 Å", "O71–Si108 at 1.72 Å"], "atoms_with_most_spin": [{"atom": "Ti106", "spin": 0.86, "from_the_added_atom_angstrom": 2.7, "bonds": "O at 2.00, O at 2.02, O at 2.05, O at 2.07, O at 2.13, Si at 2.74 Å"}, {"atom": "Ti101", "spin": 0.85, "from_the_added_atom_angstrom": 4.8, "bonds": "O at 1.95, O at 2.03, O at 2.03, O at 2.11, O at 2.17, O at 2.20, O at 2.31 Å"}, {"atom": "Ti81", "spin": -0.83, "from_the_added_atom_angstrom": 3.1, "bonds": "O at 1.98, O at 2.04, O at 2.04, O at 2.05, O at 2.06, O at 2.16 Å"}, {"atom": "Ti77", "spin": 0.79, "from_the_added_atom_angstrom": 2.6, "bonds": "O at 1.83, O at 1.92, O at 2.00, O at 2.03, O at 2.16 Å"}], "other_minima": [{"uncorrected_energy_over_this_in_hse06_ev": 1.6, "unpaired_electrons": 0}], "unpaired_electrons_tried_in_either_method": [0, 2], "starts": {"HSE06": 3, "r²SCAN": 21}, "largest_force_ev_per_angstrom": 0.021, "relaxed_positions_of_atoms_that_moved_over_0.15_angstrom": {"O3": [4.52, 0.2, 1.69], "O7": [10.06, 7.72, 6.51], "O8": [0.29, 7.4, 8.89], "O11": [4.44, 10.2, 10.16], "O14": [7.84, 3.64, 0.55], "O19": [5.21, 2.76, 0.55], "O21": [1.86, 2.72, 5.01], "O23": [0.15, 4.28, 3.48], "O24": [9.74, 9.94, 8.25], "O25": [5.77, 10.97, 4.47], "O26": [4.67, 3.33, 4.02], "O27": [5.78, 5.27, 1.33], "O28": [6.52, 0.66, 0.34], "O29": [2.81, 4.2, 2.02], "O30": [10.07, 8.92, 3.39], "O31": [8.55, 1.53, 9.52], "O32": [7.25, 10.12, 2.46], "O34": [6.09, 8.05, 0.76], "O36": [2.13, 8.79, 2.64], "O38": [1.65, 10.97, 2.07], "O40": [1.29, 5.24, 8.06], "O41": [8.49, 7.06, 0.1], "O42": [3.6, 5.25, 9.61], "O43": [2.61, 7.7, 7.75], "O44": [9.53, 6.59, 4.16], "O45": [8.48, 5.37, 6.5], "O46": [0.38, 5.2, 5.99], "O48": [7.63, 9.67, 9.83], "O52": [3.0, 5.06, 4.36], "O55": [5.81, 5.88, 6.8], "O57": [8.55, 10.1, 5.05], "O58": [3.28, 1.17, 3.72], "O61": [7.58, 7.25, 8.02], "O62": [6.0, 3.37, 6.08], "O63": [0.34, 8.17, 0.87], "O64": [4.72, 8.87, 2.64], "O68": [7.87, 4.19, 4.34], "O71": [1.49, 6.18, 2.66], "Ti72": [7.11, 5.21, 7.95], "Ti73": [7.73, 5.5, 0.95], "Ti75": [6.92, 8.06, 9.66], "Ti77": [2.17, 7.48, 1.25], "Ti78": [5.77, 1.94, 4.68], "Ti79": [6.89, 2.22, 1.19], "Ti81": [4.74, 4.84, 5.4], "Ti82": [10.96, 9.37, 1.98], "Ti83": [7.6, 5.95, 4.29], "Ti85": [5.26, 4.5, -0.31], "Ti88": [0.56, 6.01, 4.38], "Ti90": [7.85, 0.23, 3.79], "Ti93": [9.37, 3.21, 9.16], "Ti94": [3.26, 10.26, 2.97], "Ti95": [10.11, 5.94, 7.31], "Ti97": [2.91, 2.95, 3.54], "Ti100": [2.21, 6.3, 9.11], "Ti101": [1.28, 3.56, 6.77], "Ti103": [9.23, -0.07, 9.62], "Ti106": [5.48, 6.96, 2.38], "Ti107": [5.82, 9.8, 1.41], "Si108": [3.12, 5.65, 2.83]}}, {"charge": "−1", "unpaired_electrons": 1, "carriers": "some trapped elsewhere in the film", "lowest_of_the_charges_tried_at_fermi_levels": "above 3.57 eV and below 3.81 eV", "correction_included_in_hse06_ev": -0.04, "bonds_of_the_added_Si": "O at 1.65, O at 1.69, O at 1.71, Ti at 2.75 Å", "new_bonds_between_anions": ["O29–Si108 at 1.69 Å", "O52–Si108 at 1.65 Å", "O71–Si108 at 1.71 Å"], "atoms_with_most_spin": [{"atom": "Ti95", "spin": 0.89, "from_the_added_atom_angstrom": 5.9, "bonds": "O at 1.98, O at 2.06, O at 2.06, O at 2.09, O at 2.14, O at 2.16 Å"}, {"atom": "Ti106", "spin": -0.86, "from_the_added_atom_angstrom": 2.7, "bonds": "O at 2.00, O at 2.01, O at 2.07, O at 2.07, O at 2.12, Si at 2.75 Å"}, {"atom": "Ti101", "spin": 0.84, "from_the_added_atom_angstrom": 4.8, "bonds": "O at 1.94, O at 2.00, O at 2.04, O at 2.07, O at 2.16, O at 2.19, O at 2.36 Å"}, {"atom": "Ti81", "spin": 0.82, "from_the_added_atom_angstrom": 3.2, "bonds": "O at 1.97, O at 2.03, O at 2.03, O at 2.05, O at 2.07, O at 2.15 Å"}], "other_minima": [{"uncorrected_energy_over_this_in_hse06_ev": 0.18, "unpaired_electrons": 1}], "unpaired_electrons_tried_in_either_method": [1], "starts": {"HSE06": 2, "r²SCAN": 17}, "largest_force_ev_per_angstrom": 0.033, "relaxed_positions_of_atoms_that_moved_over_0.15_angstrom": {"O2": [9.26, 5.23, 9.01], "O3": [4.53, 0.19, 1.69], "O8": [0.31, 7.42, 8.89], "O11": [4.45, 10.21, 10.17], "O14": [7.84, 3.66, 0.57], "O19": [5.22, 2.76, 0.54], "O21": [1.86, 2.72, 5.01], "O23": [0.15, 4.27, 3.48], "O24": [9.75, 9.98, 8.26], "O26": [4.67, 3.33, 4.02], "O27": [5.78, 5.28, 1.35], "O28": [6.52, 0.66, 0.32], "O29": [2.82, 4.2, 2.03], "O30": [10.07, 8.91, 3.37], "O31": [8.55, 1.55, 9.56], "O32": [7.26, 10.13, 2.44], "O34": [6.1, 8.04, 0.76], "O36": [2.14, 8.79, 2.64], "O38": [1.66, 10.96, 2.06], "O40": [1.4, 5.21, 8.03], "O41": [8.5, 7.07, 0.11], "O42": [3.63, 5.28, 9.64], "O44": [9.53, 6.57, 4.19], "O46": [0.4, 5.15, 5.96], "O48": [7.63, 9.67, 9.82], "O52": [3.01, 5.07, 4.37], "O55": [5.73, 5.89, 6.84], "O57": [8.54, 10.12, 5.02], "O58": [3.28, 1.16, 3.73], "O62": [6.02, 3.38, 6.07], "O63": [0.35, 8.16, 0.87], "O64": [4.74, 8.86, 2.64], "O67": [2.73, 1.4, 0.07], "O71": [1.51, 6.18, 2.67], "Ti72": [7.11, 5.19, 7.93], "Ti73": [7.74, 5.52, 0.97], "Ti74": [2.16, 0.63, 5.39], "Ti75": [6.93, 8.04, 9.65], "Ti77": [2.18, 7.47, 1.24], "Ti78": [5.77, 1.94, 4.67], "Ti79": [6.91, 2.22, 1.18], "Ti81": [4.73, 4.85, 5.43], "Ti83": [7.62, 5.87, 4.35], "Ti85": [5.28, 4.52, -0.3], "Ti88": [0.57, 6.0, 4.4], "Ti90": [7.84, 0.24, 3.77], "Ti93": [9.38, 3.24, 9.16], "Ti94": [3.27, 10.25, 2.97], "Ti95": [10.12, 5.96, 7.29], "Ti97": [2.92, 2.94, 3.54], "Ti100": [2.21, 6.31, 9.09], "Ti101": [1.31, 3.56, 6.78], "Ti103": [9.22, -0.06, 9.64], "Ti106": [5.5, 6.95, 2.41], "Ti107": [5.83, 9.79, 1.4], "Si108": [3.13, 5.65, 2.83]}}, {"charge": "−2", "unpaired_electrons": 2, "carriers": "some trapped elsewhere in the film", "lowest_of_the_charges_tried_at_fermi_levels": "above 3.81 eV", "formation_energy_in_r2scan_ev": 10.59, "correction_included_in_hse06_ev": -0.03, "bonds_of_the_added_Si": "O at 1.64, O at 1.69, O at 1.72, Ti at 2.75 Å", "new_bonds_between_anions": ["O29–Si108 at 1.68 Å", "O52–Si108 at 1.64 Å", "O71–Si108 at 1.72 Å"], "atoms_with_most_spin": [{"atom": "Ti95", "spin": 0.89, "from_the_added_atom_angstrom": 5.9, "bonds": "O at 1.98, O at 2.05, O at 2.06, O at 2.09, O at 2.14, O at 2.15 Å"}, {"atom": "Ti106", "spin": -0.86, "from_the_added_atom_angstrom": 2.7, "bonds": "O at 2.00, O at 2.01, O at 2.05, O at 2.07, O at 2.12, Si at 2.75 Å"}, {"atom": "Ti101", "spin": 0.84, "from_the_added_atom_angstrom": 4.8, "bonds": "O at 1.95, O at 2.02, O at 2.04, O at 2.08, O at 2.16, O at 2.16, O at 2.36 Å"}, {"atom": "Ti81", "spin": 0.82, "from_the_added_atom_angstrom": 3.1, "bonds": "O at 1.97, O at 2.03, O at 2.03, O at 2.06, O at 2.07, O at 2.13 Å"}], "unpaired_electrons_tried_in_either_method": [0, 2], "starts": {"HSE06": 1, "r²SCAN": 13}, "largest_force_ev_per_angstrom": 0.041, "relaxed_positions_of_atoms_that_moved_over_0.15_angstrom": {"O2": [9.26, 5.23, 9.01], "O3": [4.52, 0.18, 1.72], "O8": [0.31, 7.41, 8.9], "O14": [7.81, 3.64, 0.55], "O19": [5.18, 2.77, 0.53], "O21": [1.87, 2.74, 5.01], "O23": [0.14, 4.28, 3.49], "O24": [9.74, 9.97, 8.25], "O26": [4.67, 3.34, 4.01], "O27": [5.77, 5.27, 1.34], "O28": [6.52, 0.63, 0.33], "O29": [2.81, 4.21, 2.03], "O30": [10.08, 8.92, 3.39], "O31": [8.55, 1.54, 9.53], "O32": [7.26, 10.11, 2.46], "O34": [6.11, 8.04, 0.77], "O36": [2.14, 8.79, 2.65], "O38": [1.66, 10.96, 2.04], "O40": [1.39, 5.2, 8.05], "O41": [8.5, 7.06, 0.11], "O42": [3.62, 5.26, 9.63], "O44": [9.53, 6.57, 4.2], "O46": [0.42, 5.15, 5.97], "O47": [4.11, 1.65, 8.7], "O48": [7.65, 9.65, 9.81], "O52": [3.01, 5.1, 4.37], "O55": [5.74, 5.91, 6.83], "O57": [8.54, 10.13, 5.04], "O58": [3.28, 1.17, 3.72], "O62": [6.03, 3.4, 6.04], "O63": [0.34, 8.16, 0.87], "O64": [4.73, 8.86, 2.65], "O67": [2.71, 1.52, 0.09], "O71": [1.5, 6.18, 2.67], "Ti72": [7.11, 5.2, 7.93], "Ti73": [7.73, 5.5, 0.96], "Ti75": [6.93, 8.05, 9.66], "Ti77": [2.17, 7.47, 1.25], "Ti78": [5.78, 1.95, 4.65], "Ti79": [6.84, 2.2, 1.15], "Ti81": [4.73, 4.86, 5.41], "Ti82": [10.96, 9.36, 1.97], "Ti83": [7.62, 5.88, 4.34], "Ti85": [5.28, 4.5, -0.31], "Ti88": [0.57, 6.0, 4.4], "Ti90": [7.84, 0.23, 3.77], "Ti93": [9.37, 3.23, 9.16], "Ti94": [3.26, 10.25, 2.98], "Ti95": [10.12, 5.96, 7.29], "Ti97": [2.91, 2.93, 3.54], "Ti100": [2.21, 6.3, 9.1], "Ti101": [1.32, 3.54, 6.8], "Ti103": [9.24, -0.06, 9.64], "Ti104": [2.21, 0.82, 8.86], "Ti106": [5.5, 6.96, 2.4], "Ti107": [5.82, 9.8, 1.41], "Si108": [3.12, 5.66, 2.83]}}]}